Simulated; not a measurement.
{"formula": "LaHfCo10", "space_group": "Pmmm", "property": "relaxed structure and formation energy", "method": {"name": "r²SCAN", "program": "dft", "known_error": "On magnetic metals in our tests, it missed measured formation enthalpies by 0.08 eV per atom and volumes by 2% on average. Its competing phases and elements may have used any of our builds. Put on one zero, their energies agreed within 0.13 meV per atom in nine of ten, but about one magnetic run in fifty ended in another state."}, "notes": ["A learned potential took the relaxation's first steps, and DFT finished it. No distortion of lower symmetry was looked for, except any that an order of spins or orbitals brings, so the crystal may be unstable against one.", "The values with spin–orbit coupling rest on a further run, with no atom moved and the spins started along c. All the others leave it out.", "The hull is built from a list of measured and predicted phases of these elements, in the same method. Most of those were relaxed by a learned potential and then loosely by DFT, which in a few left the potential's cell as it was.", "In our tests the cohesive energies of 22 transition metals missed by 0.4 eV per atom on average, and a compound carries its elements' errors in proportion.", "The states at the Fermi level are averaged over about 0.1 eV.", "A label such as Co1 counts that element's sites, in the structure's order.", "The formation energy is relative to double hcp La, hcp Hf and ferromagnetic fcc Co (lower in r²SCAN than its usual form).", "Our list of phases has no other structure of this formula, so none was compared.", "r²SCAN puts the magnetic metals Cr, Fe and Co too low in energy beside many of their compounds, so one that has been made can seem unstable, most of all where that element is among its competing phases. In our tests, the formation energies of CoSb, Co₂P, Zr₂Co, HfCo₂, FeGe, FeSi and Cr₃Si lay about 0.1 to 0.2 eV per atom above measured ones, but those of Pt's alloys with Cr or Fe (CrPt₃, FePt, FePt₃ and Fe₃Pt) lay about as far below.", "r²SCAN can give a metal moments that are too large, or that the real one lacks, and can choose the wrong order."], "structure": {"cell": {"a": 3.958, "b": 4.847, "c": 8.582}, "sites": [["La", "1a", 0, 0, 0], ["Hf", "1g", 0, 0.5, 0.5], ["Co", "1d", 0.5, 0, 0.5], ["Co", "1f", 0.5, 0.5, 0], ["Co", "2q", 0, 0, 0.3502], ["Co", "2r", 0, 0.5, 0.1962], ["Co", "4v", 0.5, 0.2577, 0.2628]], "relaxed_in": "r²SCAN", "before_relaxation": {"source": "a calculated one from the Alexandria database", "space_group": "Pmmm", "cell": {"a": 3.973, "b": 4.864, "c": 8.501}, "sites": [["La", "1a", 0, 0, 0], ["Hf", "1g", 0, 0.5, 0.5], ["Co", "1d", 0.5, 0, 0.5], ["Co", "1f", 0.5, 0.5, 0], ["Co", "2q", 0, 0, 0.3458], ["Co", "2r", 0, 0.5, 0.1854], ["Co", "4v", 0.5, 0.2602, 0.2646]]}}, "values": {"formation_energy_eV_per_atom": -0.022, "energy_above_hull_meV_per_atom": 76, "cohesive_energy_eV_per_atom": 4.82, "band_gap_eV": 0.0, "states_at_fermi_level_per_eV_per_atom": 0.77, "unenhanced_sommerfeld_coefficient_mJ_per_K2_per_mol_of_atoms": 1.82, "density_g_per_cm3": 9.15, "volume_Å3_per_atom": 13.72, "magnetic_order": "ferromagnetic", "kind_of_order_is_decided_in_this_method": true, "net_moment_μB_per_formula_unit": 14.95, "formation_energy_with_spin_orbit_eV_per_atom": -0.023, "band_gap_with_spin_orbit_eV": 0.0, "states_at_fermi_level_with_spin_orbit_per_eV_per_atom": 0.77, "dimensions_of_bonding": 3, "is_polar": false, "nearest_neighbours_Å": {"Co–Co": 2.35, "Hf–Co": 2.61, "La–Co": 2.95}, "neighbours": {"La": "18 Co at 2.95 to 3.25 Å and 2 La at 3.96 Å", "Hf": "18 Co at 2.61 to 3.13 Å", "Co1": "8 Co (4 at 2.36 and 4 at 2.39 Å) and 4 Hf at 3.13 Å [icosahedron]", "Co2": "8 Co (4 at 2.54 and 4 at 2.60 Å) and 4 La at 3.13 Å", "Co3": "9 Co at 2.36 to 2.76 Å, 2 Hf at 2.74 Å and 1 La at 3.01 Å", "Co4": "8 Co (4 at 2.37, 2 at 2.60 and 2 at 2.76 Å), 1 Hf at 2.61 Å and 2 La at 2.95 Å", "Co5": "8 Co at 2.35 to 2.54 Å, 2 Hf at 3.07 Å and 2 La at 3.25 Å [icosahedron]"}, "shortest_distances_of_other_pairs_Å": {"Hf–Hf": 3.96}, "lowest_mixture_of_other_formulas": [{"formula": "Hf6Co23", "space_group": "Fm-3m", "share_of_atoms": 0.403, "formation_energy_eV_per_atom": -0.211, "structure_is_from": "the Materials Project"}, {"formula": "LaCo13", "space_group": "Fm-3c", "share_of_atoms": 0.369, "formation_energy_eV_per_atom": -0.012, "structure_is_from": "the Materials Project"}, {"formula": "LaCo3", "space_group": "R-3m", "share_of_atoms": 0.228, "formation_energy_eV_per_atom": -0.036, "structure_is_from": "Alexandria"}], "energy_above_that_mixture_meV_per_atom": 76}, "run_times": {"relaxation_and_ground_state": ["The learned potential PET-OMat, first guess at the structure, which DFT may not use (12 atoms): 14 s on 4 vCPUs (AMD EPYC).", "r²SCAN single point (12 atoms, 60 k-points, spin-polarised): 66 s on 4 vCPUs (Intel Xeon).", "r²SCAN single point, 2 runs (spin-polarised, light settings): 45 s (12 atoms, 280 k-points) and 35 min (24 atoms, 144 k-points) on 16 vCPUs (Intel Xeon).", "r²SCAN relaxation, 4 runs (spin-polarised): from 32 s (12 atoms, 252 k-points, 6 steps) to 3.1 min (24 atoms, 128 k-points, 8 steps) on 16 vCPUs (Intel Xeon), summing to 4.8 min.", "r²SCAN single point (12 atoms, 280 k-points, light settings): 14 s on 4 vCPUs (Intel Xeon).", "r²SCAN single point, 36 runs (spin-polarised): from 12 s (12 atoms, 280 k-points, light settings) to 2.8 min (24 atoms, 252 k-points) on 16 vCPUs, summing to 28 min.", "r²SCAN single point with band energies (12 atoms, 504 k-points, bands at 236 k-points, spin-polarised): 1.8 min on 16 vCPUs (Intel Xeon).", "r²SCAN single point with density of states (12 atoms, 120 k-points, 960-point k-mesh for the density of states, spin-polarised): 27 s on 16 vCPUs (Intel Xeon).", "r²SCAN+SOC single point with density of states (12 atoms, 120 k-points, 960-point k-mesh for the density of states): 1.7 min on 16 vCPUs (Intel Xeon).", "Together these used 19 vCPU-hours."]}}